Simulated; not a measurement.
{"formula": "AgN3O4", "space_group": "Pbca", "property": "spin–orbit splittings at the band edges", "method": {"name": "r²SCAN with spin–orbit coupling", "program": "dft", "known_error": "In our tests on 11 semiconductors with no atom heavier than tellurium, r²SCAN's split-off energies were typically 5% under the measured ones (in Carrier and Wei, arXiv:cond-mat/0403409), while its gaps are usually too narrow, and its spin splittings have had only one test against measurement (Sakano et al., arXiv:1205.3005)."}, "notes": ["The bands, and so the gap, were made self-consistent with spin–orbit coupling, with no atom moved.", "The crystal has an inversion, which with time reversal keeps every level twofold, so no band's spins are split.", "The remaining notes are on the crystal's structure and ground state.", "r²SCAN puts Cu's and Ag's filled d levels too high, so such a compound's gap is typically 0.8 to 1.5 eV too narrow, and can close."], "structure": {"cell": {"a": 5.796, "b": 9.844, "c": 13.798}, "sites": [["Ag", "8c", 0.0516, 0.1045, 0.1378], ["N", "8c", 0.0923, 0.6801, 0.8684], ["N", "8c", 0.0826, 0.578, 0.8028], ["N", "8c", 0.1605, 0.6443, 0.9605], ["O", "8c", 0.0772, 0.6176, 0.717], ["O", "8c", 0.068, 0.0435, 0.3243], ["O", "8c", 0.1269, 0.7339, 0.0205], ["O", "8c", 0.2365, 0.0376, 0.9793]], "relaxed_in": "r²SCAN", "starting_structure": "a measured one from the Crystallography Open Database"}, "values": {"r²SCAN_gap_without_the_coupling_eV": 2.12, "r²SCAN_gap_with_the_coupling_eV": 2.08, "valence_top_at": "Γ", "conduction_bottom_at": "Γ", "valence_spin_splitting_meV": 0, "valence_spin_splitting_coefficient_α_eV_Å": 0, "conduction_spin_splitting_meV": 0, "conduction_spin_splitting_coefficient_α_eV_Å": 0}, "ground_state": {"method": "r²SCAN", "program": "dft", "energy_above_hull_meV_per_atom": 257, "magnetic_order": "none"}, "notes_on_the_results": {"notes": ["Without the coupling, neither edge is a threefold level that lies clear of the other bands, so no split-off energy is given."]}, "run_times": {"this_property": ["r²SCAN+SOC single point with band energies (64 atoms, 12 k-points, with a search for the band edges over many further k-points): 44 s on 16 vCPUs (AMD EPYC)."]}}